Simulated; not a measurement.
{"formula": "TaVO4", "space_group": "P2_1/c", "property": "electronic permittivity and Born charges", "method": {"name": "HSE06 perturbation theory, with the ions held, on the structure from r²SCAN+U (U = 1 eV on V), in its magnetic order", "program": "dft", "known_error": "In our tests of HSE06 on 15 magnetic insulators, beside four in which it gave no value or didn't finish, the electronic permittivity was typically 6% from the measured one, and no crystal's mean error was much over 10%, except in two compounds of Eu, whose values were 20 and 51% too high."}, "notes": ["The indices and the reflectance, at normal incidence, hold well below the gap and above the vibrations, and the polarisability is by Clausius and Mossotti's relation. A single permittivity is a mean over directions, and the single index and the reflectance follow from the mean electronic permittivity. The principal indices are listed lowest first, and the birefringence is their spread.", "Tensors have x along a and y in the plane of a and b, and a Born tensor is that of the atom at its site's listed position, with a row for each direction of the field. An element's sites are numbered in the structure's order.", "The structure's stability wasn't tested in HSE06.", "The values leave out spin–orbit coupling.", "The remaining notes are on the crystal's structure and ground state.", "In our tests on oxides, the gap in r²SCAN with a U missed measured ones by 0.5 eV on average, and was about as often too wide as too narrow.", "r²SCAN+U can choose the wrong magnetic order, or give one to a crystal that really has none."], "caution": "Some of these results are doubtful; see the notes after them.", "values": {"electronic_permittivity": 5.1, "refractive_index": 2.26, "principal_refractive_indices": [2.226, 2.226, 2.324], "birefringence": 0.098, "reflectance_below_the_gap": 0.149, "electronic_polarisability_Å3_per_formula_unit": 9.21, "electronic_permittivity_tensor": [[5.03, 0, 0.16], [0, 4.95, 0], [0.16, 0, 5.33]], "born_charges_e": [{"site": "Ta", "mean": 7.43, "tensor": [[7.14, -0.05, 0.18], [0.46, 7.18, -0.07], [0.21, -0.75, 7.97]]}, {"site": "V", "mean": 3.75, "tensor": [[3.74, 1.33, 0.15], [1.07, 3.68, -0.56], [0.06, -0.08, 3.84]]}, {"site": "O1", "mean": -2.88, "tensor": [[-2.4, 1.18, 0.39], [1.08, -2.94, -1.4], [0.17, -1.22, -3.28]]}, {"site": "O2", "mean": -2.72, "tensor": [[-3.03, -1.2, -0.55], [-1.29, -2.49, 0.27], [-0.3, 0.43, -2.62]]}]}, "structure": {"cell": {"a": 5.603, "b": 4.686, "c": 5.577, "beta": 114.13}, "sites": [["Ta", "2a", 0, 0, 0], ["V", "2d", 0.5, 0, 0.5], ["O", "4e", 0.144, 0.204, 0.3399], ["O", "4e", 0.3417, 0.6963, 0.6444]], "relaxed_in": "r²SCAN+U (U = 1 eV on V)", "starting_structure": "a calculated one from the Alexandria database"}, "ground_state": {"method": "r²SCAN+U", "program": "dft", "energy_above_hull_meV_per_atom": 8, "magnetic_order": "antiferromagnetic"}, "notes_on_the_results": {"notes": ["Where the gap without exact exchange is narrow or closed, as it is here, HSE06's electronic permittivity can be far off.", "The remaining notes are on the crystal's structure and ground state.", "The crystal lies 8 meV per atom above another structure of this formula, one from the Materials Project in space group I4_1md."]}, "run_times": {"this_property": ["HSE06 single point (24 atoms, 36 k-points, spin-polarised): 7.5 min on 16 vCPUs (Intel Xeon).", "HSE06 DFPT permittivity and Born charges with their ground state (24 atoms, 36 k-points, further k-points of its own for the field's response, spin-polarised): 7.2 min on 32 vCPUs (Intel Xeon).", "Together these used 5.9 vCPU-hours."]}}